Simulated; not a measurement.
{"formula": "NaLiFe(PO4)F", "space_group": "Pnma", "property": "magnetic ground state among collinear orders", "method": {"name": "r²SCAN+U (U = 2.5 eV on Fe)", "program": "dft", "known_error": "On oxides and halides with a U in our tests, it told rightly whether a magnet has a net moment or is an antiferromagnet in 158 of 184, missed measured ordered moments by 0.3 μB on average, and gave an order to 10 of 11 that really have none. Its competing phases and elements may have used any of our builds. Put on one zero, their energies agreed within 0.13 meV per atom in nine of ten, but about one magnetic run in fifty ended in another state."}, "notes": ["The moments are spins alone, and a site's is that within a sphere whose radius is about 0.4 of its atom's shortest bond.", "A label such as Fe1 counts that element's sites, in the structure's order.", "In our tests on oxides, the gap in r²SCAN with a U missed measured ones by 0.5 eV on average, and was about as often too wide as too narrow."], "caution": "Some of these results are doubtful; see the notes after them.", "structure": {"cell": {"a": 10.994, "b": 6.339, "c": 11.409}, "sites": [["Na", "8d", 0.2247, 0.0074, 0.1513], ["Li", "4c", 0.272, 0.25, 0.9088], ["Li", "4c", 0.4449, 0.25, 0.268], ["Fe", "4a", 0, 0, 0], ["Fe", "4b", 0, 0, 0.5], ["P", "4c", 0.042, 0.25, 0.7581], ["P", "4c", 0.2458, 0.25, 0.42], ["O", "4c", 0.1812, 0.25, 0.7591], ["O", "4c", 0.2659, 0.25, 0.2888], ["O", "4c", 0.3719, 0.25, 0.4833], ["O", "4c", 0.4917, 0.25, 0.8685], ["O", "8d", 0.0065, 0.5483, 0.179], ["O", "8d", 0.1791, 0.0495, 0.462], ["F", "4c", 0.1325, 0.25, 0.0269], ["F", "4c", 0.4355, 0.25, 0.1083]], "relaxed_in": "r²SCAN+U (U = 2.5 eV on Fe)", "starting_structure": "a calculated one from the Materials Project"}, "values": {"magnetic_order": "ferrimagnetic", "kind_of_order_is_decided_in_this_method": true, "net_moment_μB_per_formula_unit": 0.0, "site_moments_μB": {"Fe1": 3.46, "Fe2": -3.45, "O3": 0.04, "O4": -0.04, "F1": 0.05, "F2": -0.05}, "list_of_orders": [{"order": "the ground state's order (spins opposed in none of the Fe1–Fe1 pairs at 3.17 Å, none of the Fe2–Fe2 pairs at 3.17 Å, all of the Fe1–Fe2 pairs at 5.50 Å and all at 5.70 Å)", "energy_meV_per_magnetic_atom": -3.1}, {"order": "spins opposed in none of the Fe1–Fe1 pairs at 3.17 Å, none of the Fe2–Fe2 pairs at 3.17 Å, half of the Fe1–Fe2 pairs at 5.50 Å and all at 5.70 Å", "energy_meV_per_magnetic_atom": -2.4}, {"order": "spins opposed in none of the Fe1–Fe1 pairs at 3.17 Å, none of the Fe2–Fe2 pairs at 3.17 Å, all of the Fe1–Fe2 pairs at 5.50 Å and half at 5.70 Å", "energy_meV_per_magnetic_atom": -2.3}, {"order": "spins opposed in all of the Fe1–Fe1 pairs at 3.17 Å, all of the Fe2–Fe2 pairs at 3.17 Å, none of the Fe1–Fe2 pairs at 5.50 Å and none at 5.70 Å", "energy_meV_per_magnetic_atom": -1.2}, {"order": "parallel spins", "energy_meV_per_magnetic_atom": 0}]}, "ground_state": {"method": "r²SCAN+U", "program": "dft", "energy_above_hull_meV_per_atom": 4}, "notes_on_the_results": {"notes": ["By their coarse meshes of k-points, the list's energies can be several meV off.", "Its opposed Fe moments are equal, as in an antiferromagnet, and it counts as ferrimagnetic only because no symmetry relates their sites. Spins are parallel out to 3.17 Å, and opposed in all of the Fe1–Fe2 pairs at 5.50 Å and in all at 5.70 Å.", "This is the lowest state found from 50 collinear starts. The list's distances and energies, per Fe, are from rougher runs with fewer k-points, on the structure relaxed from parallel spins. With the full k-points, and relaxed only where that promised a gain, this state lies 3.1 meV per Fe below parallel spins. Relaxing this order promised next to no gain, so its structure is the one to which the parallel start relaxed. In rougher runs, whose k-points may differ, another magnetic order lies only 1.9 meV per Fe above the one that is given, and has a gap in r²SCAN+U that is about 0.4 eV wider. The list leaves out further states, from −1.9 up.", "The electrons with a U may settle in several states, and this is the lowest that a search found in this cell."]}}